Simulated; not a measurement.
{"formula": "CuMnS2", "space_group": "R3m", "property": "magnetocrystalline anisotropy and orbital moments", "method": {"name": "r²SCAN with spin–orbit coupling, in the projected form, by second variation, summed by tetrahedra", "program": "dft", "known_error": "On 20 ferromagnetic metals in our tests, given their measured structures and orders, it had the measured easy direction for 16 and the anisotropy constant within a factor of two for 10, but another order can reverse its sign. r²SCAN has no unique form for spins that can tilt. On 60 random magnets with small cells, in the DFT code but with smearing, older PAW data and coarser k-meshes, the spin–orbit part in its multicollinear form, which we trust less, differed from the projected form's by a median of 21%, and had the other sign for 6. In the projected form, second variation came within 10% of self-consistent runs for 56 of the 58 of those that had both."}, "notes": ["The anisotropy is for 0 K, and includes the dipolar energy. We haven't tested the orbital moments against measurements.", "An element's sites are numbered as they come in the structure.", "The remaining notes are on the crystal's structure and ground state.", "Another structure of this formula, one from OQMD in space group I-42d, lies 16 meV per atom below the crystal.", "Without a U, r²SCAN can turn an insulating sulfide or selenide with moments into a metal, as r²SCAN did GaV₄S₈ in our tests, though most such metals had no gap in HSE06 either.", "r²SCAN can give a metal moments that are too large, or that the real one lacks, and can choose the wrong order."], "caution": "The crystal's structure or ground state is in some doubt; see the notes after the results.", "values": {"anisotropy_constant_MJ_per_m3": 0.098, "anisotropy_energy_meV_per_magnetic_atom": 0.046, "easy_axis": "b", "hard_axis": "[0.10 0.05 1]", "direction_is_clear_of_the_k_point_error": true, "orbital_moments_μB": {"spins along b": {"Cu": 0.003, "S1": -0.003, "S2": 0.001}, "spins along [1 0.50 0]": {"Cu": 0.019, "S1": -0.002, "S2": -0.002}}}, "structure": {"cell": {"a": 3.763, "c": 18.498}, "sites": [["Cu", "3a", 0, 0, 0], ["Mn", "3a", 0, 0, 0.4931], ["S", "3a", 0, 0, 0.3675], ["S", "3a", 0, 0, 0.875]], "relaxed_in": "r²SCAN", "starting_structure": "a calculated one from the Alexandria database"}, "ground_state": {"method": "r²SCAN", "program": "dft", "energy_above_hull_meV_per_atom": 30, "magnetic_order": "antiferromagnetic"}, "notes_on_the_results": {"notes": ["In the calculated order, spins are opposed in 2/3 of the Mn–Mn pairs at 3.76 Å. The real crystal's pattern can be another.", "Spin–orbit coupling is added to the collinear state by second variation. In r²SCAN the spin moments within atomic spheres are Cu ±0.10, Mn ±3.88, S1 ±0.08 μB.", "The easiest direction is b. Spins along [1 0.50 0] cost 0.046 meV per magnetic atom more, and along [0.10 0.05 1], the hardest, 0.138. The barrier between the first two is K = 0.098 MJ/m³, to within about 0.015 from the k-points and how they are summed. The order has less symmetry than the crystal, and this is for the domain whose spins are reversed by the shortest step along [110] and kept by that along b.", "In meV per magnetic atom, the energy along [1 0.50 0] less that along b is made of −0.031 from spin–orbit coupling in second variation with smearing, −0.007 from removing the smearing and +0.084 from the dipolar fields between the atoms (without a sample's shape). Half the change in each element's spin–orbit energy is Cu +0.006, Mn −0.016, S −0.021. That splits what two elements cause together equally between them, and would add up to the first part if second order were exact.", "Orbital moments are means over a site's atoms, projected on orthogonalised (Löwdin) atomic orbitals, in second variation, and positive where parallel to the atom's spin.", "The dipolar part is summed over the spin density of the run without spin–orbit coupling. It leaves out each atom's field on itself, taking an atom to be all the points that lie nearest to it. With touching spheres as the atoms, it would be +0.082 meV per magnetic atom, in place of +0.084.", "In its projected form, r²SCAN sees the spin density only along the direction that is being tested, so a tilt of the spins away from that direction has no exchange field.", "The finest k-mesh has 2,000 points. The directions' energies are summed on it by tetrahedra, which have no smearing but converge more slowly with the k-mesh. The density, the spin and orbital moments and the elements' shares have a Gaussian smearing of 0.1 eV. The PAW data and the cutoff, of 528 eV, are the defaults of the DFT code.", "The remaining notes are on the crystal's structure and ground state.", "In its magnetic order, a distortion strains the crystal by up to 0.4% and shifts atoms by up to 0.01 Å, which is averaged out in the structure that is given."]}, "run_times": {"this_property": ["r²SCAN single point (8 atoms, 250 k-points, spin-polarised): 23 s on 4 vCPUs (Intel Xeon).", "NumPy and SciPy, dipolar sum over the spin density: 3 s on 4 vCPUs (Intel Xeon).", "r²SCAN single point with force-theorem magnetic anisotropy, continued from the converged state (8 atoms, 250 k-points, 2,000-point k-mesh for the non-self-consistent bands, spin-polarised): 4.7 min on 4 vCPUs (Intel Xeon).", "Together these used 21 vCPU-minutes."]}}